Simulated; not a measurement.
{"formula": "TaCoRuIn", "space_group": "F-43m", "property": "plasma frequency and Fermi velocity", "method": {"name": "r²SCAN", "program": "The DFT code and BoltzTraP2 26.3.1", "known_error": "In our tests on 28 metals, its plasma frequencies missed the measured ones by 13% in the median and were mostly too high, most of all in the magnets Fe and FeSn, at 1.7 and 2.6 times the measured."}, "notes": ["BoltzTraP2 interpolated the bands from 168 irreducible k-points. The sums over the Fermi surface are at 300 K, without spin–orbit coupling, averaged over magnetic domains. The plasma frequency is Drude's, unscreened. All electrons are taken to have one mean free path λ, which isn't calculated. Correlations that make electrons heavier are left out.", "These are the figures of the magnetic order that is given, and can change much with that order.", "The remaining notes are on the crystal's structure and ground state.", "r²SCAN puts the magnetic metals Cr, Fe and Co too low in energy beside many of their compounds, so one that has been made can seem unstable, most of all where that element is among its competing phases.", "r²SCAN can give a metal moments that are too large, or that the real one lacks, and can choose the wrong order."], "values": {"plasma_frequency_eV": 2.87, "rms_fermi_velocity_1e5_m_per_s": 3.57, "resistivity_times_mean_free_path_1e-16_ohm_m2": 23.4}, "structure": {"cell": {"a": 6.257}, "sites": [["Ta", "4a", 0, 0, 0], ["Co", "4c", 0.25, 0.25, 0.25], ["Ru", "4d", 0.75, 0.75, 0.75], ["In", "4b", 0.5, 0.5, 0.5]], "relaxed_in": "r²SCAN", "starting_structure": "a calculated one from the Open Quantum Materials Database"}, "ground_state": {"method": "r²SCAN", "program": "dft", "energy_above_hull_meV_per_atom": 58, "magnetic_order": "antiferromagnetic"}, "notes_on_the_results": {"notes": ["On their own k-mesh, these sums have 0.38 states per eV and atom at the Fermi level."]}, "run_times": {"this_property": ["r²SCAN single point with band energies, 3 runs (8 atoms, 720 k-points, spin-polarised): from 13 s (bands at 72 k-points) to 1.9 min (bands at 320 k-points) on 16 vCPUs, summing to 3.0 min.", "BoltzTraP2, band interpolation and Boltzmann transport, 2 runs (8 atoms, 6 bands): 3 s (72 irreducible k-points) and 5 s (168 irreducible k-points) on 4 vCPUs (Intel Xeon).", "Together these used 48 vCPU-minutes."]}}